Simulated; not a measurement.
{"formula": "TiSi2", "space_group": "Fddd", "property": "relaxed structure and ground state", "method": {"name": "r²SCANh", "program": "dft", "in_general": "The crystal is relaxed with density functional theory in a plane-wave PAW code, using r²SCANh, a hybrid of r²SCAN with a tenth of exact exchange, with spin. DFT starts from a learned potential's guess (PET-MAD or PET-OMat) where that lies near the starting structure, and from the starting structure too where the guess goes far. A few collinear magnetic orders are tried wherever a moment survives, and the relaxation keeps the starting symmetry unless such an order lowers it. All this is at 0 K, for perfectly ordered crystals, without zero-point energy, spin–orbit coupling, a Hubbard U or long-range dispersion forces. Here r²SCAN relaxes each crystal first and searches its magnetic orders. r²SCANh then relaxes it again on a coarser k-mesh, and its energy is corrected to the usual mesh by the change that r²SCAN shows between the two. That leaves an error of about 2 meV per atom in an insulator, and up to 20 in a metal. Where both functionals give a crystal no moments and a gap of over 0.15 eV, and r²SCAN shows that the coarser mesh displaces its structure, that is corrected in the same way."}, "notes": ["r²SCANh began from r²SCAN's result, and ran on a coarser k-mesh. Its energy is corrected to the usual mesh by the change that r²SCAN shows between the two, which in a metal leaves it uncertain by 5 to 20 meV per atom."], "values": {"volume_Å3_per_atom": 13.85, "density_g_per_cm3": 4.16, "band_gap_eV": 0.0, "magnetic_order": "none"}, "structure": {"origin_choice": 2, "cell": {"a": 4.773, "b": 8.214, "c": 8.48}, "sites": [["Ti", "8a", 0.125, 0.125, 0.125], ["Si", "16f", 0.125, 0.4618, 0.125]], "relaxed_in": "r²SCANh", "starting_structure": "a measured one from the Crystallography Open Database", "before_relaxation": {"space_group": "Fddd", "origin_choice": 2, "cell": {"a": 4.8, "b": 8.268, "c": 8.552}, "sites": [["Ti", "8a", 0.125, 0.125, 0.125], ["Si", "16f", 0.125, 0.4617, 0.125]]}}, "measured": ["Measured at an unlisted temperature: a = 4.800 Å, b = 8.268 Å and c = 8.552 Å (Materials Research Society Symposia Proceedings 646 N4.3.1, 2001; COD 1532210). The relaxed volume is 2.0% smaller. In the measured cell, the relaxed fractional coordinates put every atom within 0.01 Å of its measured place."], "notes_on_the_results": {"notes": ["Relaxed TiSi₂: space group Fddd, 6 atoms in the primitive cell, 13.85 Å³ per atom, 4.16 g/cm³", "Neighbours: Ti has 10 Si (4 at 2.53, 4 at 2.74 and 2 at 2.77 Å) and 4 Ti at 3.18 Å. Si has 5 Si (2 at 2.51, 1 at 2.68 and 2 at 2.78 Å) and 5 Ti (2 at 2.53, 2 at 2.74 and 1 at 2.77 Å).", "Formation energy: −0.550 eV per atom, from hcp Ti (space group P6_3/mmc) and Si (space group Fd-3m).", "Magnetism: no moments. No lower state with moments came from a search in r²SCAN, or from a start with high spins in r²SCANh.", "r²SCAN had relaxed the crystal to 13.96 Å³ per atom.", "Band gap (r²SCANh): none, so it is a metal."]}, "run_times": {"this_calculation": ["r²SCAN single point, 7 runs (6 atoms): from 9 s (5×5×5 k-mesh, spin-polarised) to 19 s (1,080 k-points) on 4 vCPUs (Intel Xeon), summing to 86 s.", "r²SCAN relaxation (6 atoms, 8×8×8 k-mesh, 6 steps): 16 s on 4 vCPUs (Intel Xeon).", "r²SCAN relaxation (6 atoms, 1,080 k-points, 5 steps): 11 s on 16 vCPUs (Intel Xeon).", "r²SCANh single point, 3 runs (6 atoms, 135 k-points): from 14 s to 44 s (spin-polarised) on 16 vCPUs (AMD EPYC), summing to 86 s.", "r²SCANh relaxation (6 atoms, 135 k-points, 5 steps): 77 s on 16 vCPUs (AMD EPYC).", "Together these used 53 vCPU-minutes."]}}